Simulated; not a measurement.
{"formula": "ReGaSi", "space_group": "P4/nmm", "property": "electric field gradients and quadrupole couplings", "method": {"name": "r²SCAN", "program": "dft", "known_error": "In our tests on 74 crystals, 83 quadrupole couplings of various elements lay typically 10% from the measured ones, and within 25% four times in five, though small ones can be far off."}, "notes": ["The gradients are for atoms at rest. Vzz is the tensor's principal value of largest size. A coupling is the size of eQVzz/h, for the isotope's tabulated quadrupole moment Q (Stone, IAEA, INDC(NDS)-0833, 2021). The gradients are calculated with harder PAW data than usual, which can change the gradients at elements other than Re by about a tenth.", "Spin–orbit coupling is left out, which can move the gradients at and beside Re. In our tests it moved some heavy elements' by next to nothing, and Bi's in Bi₂Se₃ by over half.", "The remaining notes are on the crystal's structure and ground state.", "In an intermetallic compound, boride, carbide or silicide of a transition metal, the gap in r²SCAN can be too wide as well as too narrow."], "structure": {"origin_choice": 2, "cell": {"a": 3.189, "c": 8.026}, "sites": [["Re", "2c", 0.25, 0.25, 0.2299], ["Ga", "2c", 0.25, 0.25, 0.5858], ["Si", "2c", 0.25, 0.25, 0.9151]], "relaxed_in": "r²SCAN", "starting_structure": "a calculated one from the Materials Cloud three-dimensional crystals database, as copied in the data set Massive Atomic Diversity"}, "values": {"sites": {"Re": {"Vzz_1e21_V_per_m2": -19.3, "asymmetry": 0.0, "Vzz_axis": "along c (towards a neighbouring Si)", "isotope": "187Re", "quadrupole_coupling_size_MHz": 904, "highest_NQR_line_MHz": 271}, "Ga": {"Vzz_1e21_V_per_m2": -3.62, "asymmetry": 0.0, "isotope": "69Ga", "quadrupole_coupling_size_MHz": 15.0, "highest_NQR_line_MHz": 7.49}, "Si": {"Vzz_1e21_V_per_m2": -1.62, "asymmetry": 0.0}}}, "ground_state": {"method": "r²SCAN", "program": "dft", "energy_above_hull_meV_per_atom": 0, "magnetic_order": "none"}, "notes_on_the_results": {"notes": ["By Löwdin's projections, Re's d orbitals hold 6.34 electrons, and dxy + dx²−y² − (dxz + dyz)/2 − dz² is −0.13, with z along the axis of Vzz. These counts move charge from anions to cations, so they compare only between sites with like neighbours, and to about 0.03 electron. A positive imbalance makes Vzz more positive, but uneven p orbitals, which aren't counted, often outweigh it."]}, "run_times": {"this_property": ["r²SCAN single point with electric field gradients (6 atoms, 432 k-points, 800 eV cutoff): 11 s on 4 vCPUs (AMD EPYC).", "r²SCAN single point (6 atoms, 432 k-points): 6 s on 4 vCPUs (AMD EPYC).", "Together these used 68 vCPU-seconds."]}}